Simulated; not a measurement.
{"reaction": "[Fe(H₂O)₆]³⁺ + C₂H₆O₂ ⇌ [Fe(C₂H₆O₂)(H₂O)₄]³⁺ + 2 H₂O", "what": "Binding of C₂H₆O₂, to give Fe(III) with 1 × ethylene glycol, at a net charge of +3", "ligand": {"name": "ethylene glycol", "as_a_neutral_molecule": "C₂H₆O₂", "SMILES_without_its_movable_protons,_and_with_its_donors_numbered": "[O-:1]CC[O-:2]"}, "about": "An equilibrium in water at 25 °C and infinite dilution, of the sort that decides what wet etches, cleans and polishes dissolve and keep in solution. A complex here has one central atom, and is given in its lowest form found, with whatever number of bound waters that has. Ions and ligands are crossed to fill series, so many of these species would really precipitate, polymerise or react further, or form too slowly to be seen, and none of that is considered.", "series": ["Binding of C₂H₆O₂, to give M(III) with 1 × ethylene glycol, at a net charge of +3", "Binding of L, with a charge of 0, to give Fe(III) with 1 × L, at a net charge of +3", "Binding of C₂H₆O₂, to give Fe(III) with n × ethylene glycol, at a net charge of +3"], "method": {"solvent": "There are two models of the water, both inside a continuum. The fuller one gives each solute 12 explicit outer waters, beyond any that are bound to its centre. The other has no outer waters. The continuum has no hydrogen bonds, and hydrates small or highly charged ions too weakly, so without outer waters a reaction that neutralises charge is often too favourable by many powers of ten.", "structures": "The learned potential OrbMol-v2, with a cheap continuum and corrections from DFT, searched the number of bound waters, the donors, the protons' places, the shape and the conformation. The lowest forms were then relaxed in B3LYP-D4 by PySCF, in C-PCM water with SMD's radii, with def2-SVP on H to F, def2-TZVP on heavier atoms (less the main groups' f functions), and diffuse functions on N, chalcogens and halogens. They were ranked by their free energy in ωB97M-V, the main method, less 8 kJ/mol for each bound water, which is our estimate of its gain from outer waters. The lowest was given outer waters, as were any close second and any likely form with one or two more bound waters, which may last only among outer ones. The lowest of those was then taken, by that method and the potential's vibrations, or by DFT's own where those were in doubt. It's used in every method. The model with no outer waters uses the form from which that cluster was begun, which needn't be its own lowest. Except under its clusters, a species is described below as it is with no outer waters.", "outer_waters": "The learned potential searched about 250 arrangements of the outer waters on that form, and B3LYP-D4 relaxed the whole of the likeliest cluster in which the solute keeps its protons and ligands. Its vibrations are from one-sided differences of DFT's forces, less the potential's estimate of their anharmonic error. A solute X has the chemical potential of X(H₂O)₁₂, less that of (H₂O)₁₂ at a twelfth of the liquid's concentration. One minimum so stands for the liquid's many arrangements. Bound waters may come off as it relaxes, which leaves more than 12 outer ones, and those further ones are subtracted at water's own chemical potential. The solute's conformation isn't searched again among the waters, so it may keep an inner hydrogen bond that they would really open. A free ligand, or an ion with only water's ligands, usually has the mean of two or three independent searches. Any CCSD(T) value with outer waters is ωB97M-V's, plus what CCSD(T) changes in the reaction without them, in which each proton is for this counted as H₃O⁺ less H₂O. There is none if a species has another form among the waters.", "free_energies": "All methods share the terms for nuclear motion: a rigid rotor with B3LYP-D4's unscaled harmonic vibrations, from differences of its forces, with Grimme's free-rotor entropy for modes under about 100 cm⁻¹. Small imaginary wavenumbers, which waters' nearly free turns often give, count as real. The terms include the spin's multiplicity and the symmetry number, which for a complex and its clusters is that of its donors on the nearest ideal polyhedron, halved if it's chiral and its ligand isn't. A linear complex has the whole molecule's, if that is larger. Other forms, conformers and orbital degeneracy aren't counted. Solutes are at 1 mol/L, and water is the pure liquid.", "stand_ins": "So it searched again, with a closed-shell element standing in for the centre, for the forms of [Fe(C₂H₆O₂)(H₂O)₄]³⁺. DFT relaxed both results with the real element, and the second was taken if it was clearly lower or a new form.", "energies": "Final energies are single points by PySCF, in the def2-TZVPD basis with density fitting, in SMD's continuum of water at 25 °C, with SMD18's radii for Br and I and at least 2 Å for each metal. Elements past Kr have def2's scalar-relativistic core potentials, and there is no other relativity, no spin–orbit coupling and no counterpoise correction. The second continuum is C-PCM, with 1.2 times the van der Waals radii (1.32 Å for H, and at least 2.4 Å for metals) and no surface tensions. The values in a vacuum are on the same structures. There most ions with two or more negative charges don't bind their last electrons, which only the basis holds in. Open shells are unrestricted. Several fillings of the centre's open shell were tried where its levels lie close.", "water": "With outer waters, a water molecule's chemical potential is the step from (H₂O)₁₂ to (H₂O)₁₃, by the means of about 16 searches of each. Without them, it's that of one molecule in the continuum, at 55.34 mol/L.", "properties": "Charges, spins and Wiberg's bond orders are of ωB97M-V's orbitals in SMD, in intrinsic atomic orbitals that are built on the free atoms' Hartree–Fock orbitals. The frontier levels are that calculation's too, where the lowest empty one is often a diffuse state, and the dipole is about the centre of mass.", "tests": "Of 464 species that were searched again with twice the starts, 13 came out over 14 kJ/mol lower with outer waters, which is 2.5 powers of ten in a constant, and 13 as much higher. The largest fall was 25 kJ/mol. Of 925 searches of outer waters on ions that had several, 1 ended over 25 kJ/mol above their middle one, or the lower of two. Such a stray is left out, but wouldn't be noticed in a complex with a ligand, which nearly always has only one. In 189 reactions with no outer waters, ωB97M-V/def2-QZVPPD was 2.9 kJ/mol from the main method on average (4.2% of their free energies' mean size). In 189 reactions with no outer waters, ωB97M-V by Psi4 was 0.9 kJ/mol from the main method on average (1.3% of their free energies' mean size).", "runs": "The runs below include those on rival forms, whose warnings needn't apply to the forms that are used."}, "results": [{"model": "with 12 outer waters", "equation": "[Fe(H₂O)₆]³⁺ + C₂H₆O₂ ⇌ [Fe(C₂H₆O₂)(H₂O)₄]³⁺ + 2 H₂O", "known_error": "Against 553 binding constants that were measured, or follow from measured constants, ωB97M-V's values with 12 outer waters were 2.5 powers of ten off on average (50% of their mean size), with a mean error of +1.8. The other methods' average misses were: PBE0-D3(BJ) 3.3, r²SCAN-D4 2.9, CCSD(T) 2.5 (on 131). Between like-charged cases that differ only in the ion or the ligand, the 2741 changes were off by 67% of their measured mean size, and 92% of the 1754 of a power of ten or more had the right sign. Within one oxidation state, the 2708 changes were off by 67% of their measured mean size, and 92% of the 1736 of a power of ten or more had the right sign. The check of ωB97M-V, whose marks were 2 powers of ten, 50% and 85%, was missed. For the 172 with a ligand that we class, like this one, as binding by two donors, the mean error was +2.3, with a standard deviation of 1.8. For the 19 with this ion, the mean error was +2.4, with a standard deviation of 4.2. Too few have this case's charges or this ligand to give an error for those.", "scatter": "Independent searches of one solute's outer waters scatter by about 6 kJ/mol, which here is a standard deviation of about 1.3 in the value.", "log₁₀ K of binding": {"ωB97M-V": 0.7, "PBE0-D3(BJ)": 1.9, "r²SCAN-D4": 1.5}, "agreement": "The 3 methods agree in sign, and span 1.2. They share the structures and the model of the water, whose errors aren't in that spread."}, {"model": "with no outer waters", "equation": "[Fe(H₂O)₆]³⁺ + C₂H₆O₂ ⇌ [Fe(C₂H₆O₂)(H₂O)₄]³⁺ + 2 H₂O", "known_error": "Against 553 binding constants that were measured, or follow from measured constants, ωB97M-V's values with no outer waters were 9.3 powers of ten off on average (185% of their mean size), with a mean error of +9.3. The other methods' average misses were: PBE0-D3(BJ) 10.0, r²SCAN-D4 10.1, LC-ωPBE-D3(BJ) 10.4, CCSD(T) 9.1 (on 188). Between like-charged cases that differ only in the ion or the ligand, the 2741 changes were off by 121% of their measured mean size, and 93% of the 1754 of a power of ten or more had the right sign. Within one oxidation state, the 2708 changes were off by 120% of their measured mean size, and 93% of the 1736 of a power of ten or more had the right sign. The check of ωB97M-V, whose marks were 2 powers of ten, 50% and 85%, was missed. For the 172 with a ligand that we class, like this one, as binding by two donors, the mean error was +9.8, with a standard deviation of 4.6. For the 19 with this ion, the mean error was +18.2, with a standard deviation of 9.7. Too few have this case's charges or this ligand to give an error for those.", "log₁₀ K of binding": {"ωB97M-V": 0.7, "PBE0-D3(BJ)": 0.6, "r²SCAN-D4": 0.9, "LC-ωPBE-D3(BJ)": 1.4}, "agreement": "The 4 methods agree in sign, and span 0.8. They share the structures and the model of the water, whose errors aren't in that spread.", "in_another_continuum": {"ωB97M-V in C-PCM": 0.7}}], "free_energy's_parts_kJ_per_mol": {"ωB97M-V energy in a vacuum": -48.1, "ωB97M-V SMD solvation": 56.0, "B3LYP-D4 nuclear motion, with spin and symmetry": -11.7, "total with no outer waters": -3.8, "ωB97M-V change to the model with outer waters": -0.3, "total with 12 outer waters": -4.0}, "species": [{"species": "[Fe(H₂O)₆]³⁺", "spin": "sextet", "spins_tried": ["sextet"], "ωB97M-V_⟨S²⟩": 8.754, "coordination_number": 6, "shape": "octahedral", "bonds_to_the_centre": [{"donor": "H₂O", "B3LYP-D4_lengths_Å": [2.031, 2.032, 2.033, 2.034, 2.035, 2.036], "ωB97M-V_bond_orders": [0.27, 0.26, 0.27, 0.27, 0.27, 0.27]}], "ωB97M-V_charges_e": {"Fe": 2.03, "H₂O, on average": 0.16}, "ωB97M-V_spin_on_the_centre": 4.42, "most_positive_proton": {"on": "O", "ωB97M-V_charge_e": 0.46, "B3LYP-D4_bond_length_Å": 0.974}, "ωB97M-V_levels_eV": {"highest filled": -12.939, "lowest empty": -2.692}, "ωB97M-V_dipole_D": 3.85, "ωB97M-V_SMD_solvation_energy_kJ_per_mol": -1959.8, "B3LYP-D4_zero_point_energy_kJ_per_mol": 389.2, "symmetry_number": 24, "searched": {"relaxations by the learned potential": 264, "constitutions ranked by DFT": 7, "forms that DFT began to relax": 4}, "its_clusters_with_outer_waters": [{"hydrogen_bonds_given_to_the_outer_waters": 12, "hydrogen_bonds_taken_from_them": 2, "ωB97M-V_charge_on_them_e": 1.03, "B3LYP-D4_bonds_to_the_centre_Å": {"H₂O": [2.023, 2.024, 2.038, 2.044, 2.055, 2.057]}, "ωB97M-V_chemical_potential_less_that_with_no_outer_waters_kJ_per_mol": -102.1}, {"hydrogen_bonds_given_to_the_outer_waters": 12, "hydrogen_bonds_taken_from_them": 1, "ωB97M-V_charge_on_them_e": 1.04, "B3LYP-D4_bonds_to_the_centre_Å": {"H₂O": [2.01, 2.022, 2.025, 2.03, 2.066, 2.083]}, "ωB97M-V_chemical_potential_less_that_with_no_outer_waters_kJ_per_mol": -101.3}, {"hydrogen_bonds_given_to_the_outer_waters": 12, "hydrogen_bonds_taken_from_them": 1, "ωB97M-V_charge_on_them_e": 1.06, "B3LYP-D4_bonds_to_the_centre_Å": {"H₂O": [2.021, 2.022, 2.025, 2.046, 2.066, 2.074]}, "ωB97M-V_chemical_potential_less_that_with_no_outer_waters_kJ_per_mol": -102.6}]}, {"species": "C₂H₆O₂", "spin": "singlet", "the_ligands'_movable_protons_are_on": {"alcohol O": 2}, "most_positive_proton": {"on": "O", "ωB97M-V_charge_e": 0.4, "B3LYP-D4_bond_length_Å": 0.97}, "ωB97M-V_most_negative_donor's_charge_e": -0.66, "ωB97M-V_levels_eV": {"highest filled": -10.149, "lowest empty": 1.141}, "ωB97M-V_dipole_D": 3.26, "ωB97M-V_SMD_solvation_energy_kJ_per_mol": -40.4, "B3LYP-D4_zero_point_energy_kJ_per_mol": 222.2, "symmetry_number": 1, "searched": {"relaxations by the learned potential": 132, "constitutions ranked by DFT": 1, "forms that DFT began to relax": 4}, "its_clusters_with_outer_waters": [{"hydrogen_bonds_given_to_the_outer_waters": 2, "hydrogen_bonds_taken_from_them": 3, "ωB97M-V_charge_on_them_e": -0.06, "ωB97M-V_chemical_potential_less_that_with_no_outer_waters_kJ_per_mol": 10.6}, {"hydrogen_bonds_given_to_the_outer_waters": 2, "hydrogen_bonds_taken_from_them": 3, "ωB97M-V_charge_on_them_e": -0.03, "ωB97M-V_chemical_potential_less_that_with_no_outer_waters_kJ_per_mol": 19.2}, {"hydrogen_bonds_given_to_the_outer_waters": 2, "hydrogen_bonds_taken_from_them": 3, "ωB97M-V_charge_on_them_e": -0.04, "ωB97M-V_chemical_potential_less_that_with_no_outer_waters_kJ_per_mol": 11.1}]}, {"species": "[Fe(C₂H₆O₂)(H₂O)₄]³⁺", "spin": "sextet", "spins_tried": ["sextet"], "ωB97M-V_⟨S²⟩": 8.754, "coordination_number": 6, "shape": "octahedral", "opposite_each_other": ["H₂O and H₂O", "H₂O and alcohol OH of C₂H₆O₂", "H₂O and alcohol OH of C₂H₆O₂"], "bonds_to_the_centre": [{"donor": "alcohol OH of C₂H₆O₂", "B3LYP-D4_lengths_Å": [2.035, 2.073], "ωB97M-V_bond_orders": [0.28, 0.26]}, {"donor": "H₂O", "B3LYP-D4_lengths_Å": [2.013, 2.021, 2.033, 2.048], "ωB97M-V_bond_orders": [0.28, 0.27, 0.26, 0.26]}], "ωB97M-V_charges_e": {"Fe": 2.0, "C₂H₆O₂": 0.34, "H₂O, on average": 0.17}, "ωB97M-V_spin_on_the_centre": 4.39, "the_ligands'_movable_protons_are_on": {"alcohol O, bound to the centre": 2}, "most_positive_proton": {"on": "O", "ωB97M-V_charge_e": 0.462, "B3LYP-D4_bond_length_Å": 0.975}, "ωB97M-V_levels_eV": {"highest filled": -12.019, "lowest empty": -2.705}, "ωB97M-V_dipole_D": 5.0, "ωB97M-V_SMD_solvation_energy_kJ_per_mol": -1882.7, "B3LYP-D4_zero_point_energy_kJ_per_mol": 490.6, "symmetry_number": 2, "searched": {"relaxations by the learned potential": 528, "constitutions ranked by DFT": 20, "forms that DFT began to relax": 18}, "other_forms": [{"form": "[Fe(C₂H₆O₂)(H₂O)₅]³⁺", "spin": "sextet", "shape": "octahedral", "donors": {"alcohol OH of C₂H₆O₂": 1, "H₂O": 5}, "the_ligands'_movable_protons_are_on": {"alcohol O": 1, "alcohol O, bound to the centre": 1}, "free_energy_above_it_with_no_outer_waters_kJ_per_mol": {"ωB97M-V": 0.8, "PBE0-D3(BJ)": -0.8, "r²SCAN-D4": -2.0, "LC-ωPBE-D3(BJ)": 5.3}}, {"form": "[Fe(C₂H₆O₂)(H₂O)₆]³⁺", "spin": "sextet", "shape": "pentagonal bipyramidal", "donors": {"alcohol OH of C₂H₆O₂": 1, "H₂O": 6}, "the_ligands'_movable_protons_are_on": {"alcohol O": 1, "alcohol O, bound to the centre": 1}, "free_energy_above_it_with_no_outer_waters_kJ_per_mol": {"ωB97M-V": 31.5, "PBE0-D3(BJ)": 33.7, "r²SCAN-D4": 21.7, "LC-ωPBE-D3(BJ)": 43.3}}], "B3LYP-D4_harmonic_wavenumbers_cm⁻¹": "57 84 88 97 108 116 139 149 166 173 181 190 212 253 272 287 299 326 337 343 364 408 435 443 454 473 539 583 653 660 669 686 862 893 986 1040 1080 1173 1209 1272 1348 1369 1424 1444 1455 1564 1566 1576 1579 3082 3109 3158 3186 3697 3704 3705 3709 3713 3722 3777 3788 3789 3792", "B3LYP-D4_atoms_Å": "Fe 0.000 0.000 0.000; O 0.579 -0.971 -1.692; C 1.237 -0.180 -2.717; C 2.072 0.823 -1.953; O 1.236 1.395 -0.909; H 1.864 -0.838 -3.334; H 0.467 0.305 -3.333; H 2.442 1.624 -2.604; H 2.908 0.337 -1.435; O 1.581 -0.788 1.007; O -0.321 1.287 1.525; O -1.161 -1.512 0.647; O -1.661 0.728 -0.952; H -1.203 1.346 1.936; H 1.970 -1.629 0.707; H -1.698 0.650 -1.923; H -0.770 -2.341 0.975; H 0.757 2.181 -1.231; H 0.019 -1.678 -2.062; H 1.571 -0.796 1.981; H -2.002 -1.728 0.204; H 0.044 2.190 1.479; H -1.966 1.624 -0.725", "forms_compared_with_outer_waters": {"about": "Each is from its own search, and as DFT left it. Their free energies are by ωB97M-V and the learned potential's vibrations, and are unsure by about 10 kJ/mol. ", "forms": [{"form": "[Fe(C₂H₆O₂)(H₂O)₄]³⁺", "spin": "sextet", "shape": "octahedral", "donors": {"alcohol OH of C₂H₆O₂": 2, "H₂O": 4}, "the_ligands'_movable_protons_are_on": {"alcohol O, bound to the centre": 2}, "free_energy_kJ_per_mol": 0}, {"form": "[Fe(C₂H₆O₂)(H₂O)₅]³⁺", "spin": "sextet", "shape": "octahedral", "donors": {"alcohol OH of C₂H₆O₂": 1, "H₂O": 5}, "the_ligands'_movable_protons_are_on": {"alcohol O": 1, "alcohol O, bound to the centre": 1}, "free_energy_kJ_per_mol": 8}]}, "its_clusters_with_outer_waters": [{"hydrogen_bonds_given_to_the_outer_waters": 10, "hydrogen_bonds_taken_from_them": 2, "ωB97M-V_charge_on_them_e": 1.0, "B3LYP-D4_bonds_to_the_centre_Å": {"alcohol OH of C₂H₆O₂": [2.067, 2.081], "H₂O": [1.987, 2.024, 2.033, 2.039]}, "ωB97M-V_chemical_potential_less_that_with_no_outer_waters_kJ_per_mol": -106.7}], "the_first_cluster's_B3LYP-D4_atoms_Å": "Fe 0.000 0.000 0.000; O 0.779 -1.186 -1.522; C 1.546 -0.488 -2.519; C 2.298 0.587 -1.761; O 1.364 1.265 -0.900; H 2.238 -1.185 -3.014; H 0.863 -0.051 -3.263; H 2.759 1.310 -2.446; H 3.073 0.143 -1.120; O 1.452 -0.738 1.202; O -0.464 1.322 1.409; O -1.237 -1.546 0.460; O -1.551 0.667 -1.143; H -1.210 1.047 2.047; H 1.697 -1.697 1.129; H -1.723 0.253 -2.042; H -0.991 -2.233 1.145; H 1.016 2.120 -1.357; H 0.147 -1.863 -1.905; H 1.417 -0.505 2.183; H -2.190 -1.291 0.580; H -0.538 2.307 1.251; H -1.746 1.645 -1.198; O -0.758 3.940 1.068; H 0.045 4.436 0.775; H -1.089 4.393 1.858; O -2.377 0.540 2.963; H -2.985 0.166 2.293; H -1.987 -0.236 3.432; O -0.502 -3.368 2.228; H -0.961 -4.221 2.188; H 0.423 -3.534 1.926; O -1.991 -0.531 -3.452; H -1.807 -1.455 -3.174; H -2.924 -0.521 -3.716; O 1.448 5.162 -0.017; H 2.310 4.973 0.390; H 1.430 6.125 -0.140; O -1.124 -2.853 -2.219; H -0.989 -3.773 -2.497; H -1.491 -2.887 -1.317; O 0.637 3.424 -2.043; H 0.973 4.112 -1.424; H -0.340 3.468 -1.949; O 1.356 -0.198 3.767; H 1.229 0.752 3.913; H 0.503 -0.620 4.037; O -2.003 3.274 -1.242; H -2.862 3.651 -1.486; H -1.761 3.639 -0.357; O -1.003 -1.514 4.182; H -1.247 -1.897 5.038; H -0.849 -2.274 3.571; O -3.650 -0.429 0.636; H -4.493 -0.837 0.385; H -3.398 0.152 -0.105; O 2.012 -3.383 1.135; H 2.075 -3.791 0.256; H 2.808 -3.671 1.611"}], "run_times": ["a search by a learned potential (OrbMol-v2, with a cheap continuum), with single points by B3LYP-D4 in C-PCM water in PySCF, 3 runs (3 to 22 atoms): 18 to 140 s each on 8 vCPUs (AMD EPYC, Intel Xeon).", "relaxation of the likeliest forms by B3LYP-D4 in C-PCM water, in PySCF (22 atoms): 554 s on 8 vCPUs (AMD EPYC).", "a search by a learned potential (OrbMol-v2, with a cheap continuum), with single points and forces by B3LYP-D4 in C-PCM water in PySCF, 3 runs (22 to 29 atoms): 166 to 675 s each on 8 vCPUs (AMD EPYC).", "relaxation of the likeliest forms by B3LYP-D4 in C-PCM water, in PySCF, 2 runs (3 to 10 atoms): 17 to 72 s each on 4 vCPUs (AMD EPYC).", "vibrations by B3LYP-D4 in C-PCM water, in PySCF, 2 runs (3 to 10 atoms): 5 to 59 s each on 4 vCPUs (AMD EPYC).", "def2-TZVPD single points in PySCF, in four functionals in SMD water, and in ωB97M-V also in C-PCM and a vacuum, 11 runs (3 to 29 atoms): 11 to 1,689 s each on 4 vCPUs (AMD EPYC).", "vibrations by B3LYP-D4 in C-PCM water, in PySCF, 4 runs (19 to 29 atoms): 302 to 2,656 s each on 16 vCPUs (AMD EPYC).", "a search of outer waters by a learned potential (OrbMol-v2, with a cheap continuum), 8 runs (46 to 62 atoms): 451 to 1,133 s each on 32 vCPUs (AMD EPYC, Intel Xeon).", "relaxation with outer waters by B3LYP-D4 in C-PCM water, in PySCF, 7 runs (46 to 59 atoms): 384 to 1,593 s each on 16 vCPUs (AMD EPYC, Intel Xeon).", "vibrations with outer waters by B3LYP-D4 in C-PCM water, in PySCF, 16 runs (46 to 59 atoms): 1,143 to 2,462 s each on 32 vCPUs (AMD EPYC, Intel Xeon).", "def2-TZVPD single points in PySCF, in three functionals in SMD water, 6 runs (46 to 55 atoms): 429 to 1,897 s each on 16 vCPUs (AMD EPYC, Intel Xeon).", "relaxation of the likeliest forms by B3LYP-D4 in C-PCM water, in PySCF, 2 runs (26 to 29 atoms): 896 to 1,058 s each on 16 vCPUs (AMD EPYC, Intel Xeon).", "a search by a learned potential (OrbMol-v2, with a cheap continuum and a closed-shell stand-in for the centre), with single points and forces by B3LYP-D4 in C-PCM water in PySCF (26 atoms): 396 s on 8 vCPUs (Intel Xeon).", "relaxation with outer waters by B3LYP-D4 in C-PCM water, in PySCF (62 atoms): 930 s on 32 vCPUs (AMD EPYC).", "def2-TZVPD single points in PySCF, in three functionals in SMD water, 2 runs (59 to 62 atoms): 1,092 to 1,738 s each on 32 vCPUs (AMD EPYC, Intel Xeon)."]}